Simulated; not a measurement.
{"formula": "K2ThF6", "space_group": "P-62m", "property": "second-order optical susceptibility", "method": {"name": "r²SCAN perturbation theory to third order, for the electrons at low frequency with the ions held", "program": "The DFT code, with our own scripts for the figures over directions", "known_error": "In our tests on 17 crystals with gaps over 1.5 eV in r²SCAN, a main entry was typically 15% from the one measured with infrared light and at worst 3 times it, in NaNO₂, and small entries were far rougher."}, "notes": ["The response has local fields but no excitons, and keeps r²SCAN's own gap, which is about 7.3 eV on its k-mesh, though a mesh can miss the band edges.", "d is half of χ⁽²⁾, in Voigt's notation with x along a and z along c. Symmetry, and Kleinman's at low frequency, gives the entries that aren't listed, and all change sign in the inverted crystal.", "A powder's d is Kurtz and Perry's root mean square over orientations, which ignores phase matching. The largest d is a size, without its sign.", "Miller's ratio is the powder's d over the cube of the mean linear susceptibility.", "The tests that give the known error had no compound of Th.", "The values leave out spin–orbit coupling.", "The remaining notes are on the crystal's structure and ground state.", "The gap of a halide in r²SCAN is typically 25 to 35% too narrow, by our tests."], "caution": "The crystal's structure or ground state is in some doubt; see the notes after the results.", "values": {"powder_d_pm_per_V": 0.29, "largest_d_with_pump_and_harmonic_polarised_alike_pm_per_V": 0.42, "light_polarised_for_that_d": "along a", "d_pm_per_V": {"d11": -0.42}, "refractive_indices_for_light_polarised": {"across c": 1.491, "along c": 1.527}, "miller_ratio_pm_per_V": 0.145}, "measured": ["Measured on K2ThF6 (phase not stated): refractive index 1.488 (at 589 nm, middle principal value).", "Measured on K2ThF6 (phase not stated): refractive index 1.463 (at 589 nm, least principal value)."], "structure": {"cell": {"a": 6.56, "c": 3.819}, "sites": [["K", "2c", "1/3", "2/3", 0], ["Th", "1b", 0, 0, 0.5], ["F", "3f", 0.2298, 0, 0], ["F", "3g", 0.6506, 0, 0.5]], "relaxed_in": "r²SCAN", "starting_structure": "a calculated one from the Materials Project"}, "ground_state": {"method": "r²SCAN", "program": "dft", "energy_above_hull_meV_per_atom": 0, "magnetic_order": "none"}, "notes_on_the_results": {"notes": ["The remaining notes are on the crystal's structure and ground state.", "Learned potentials relaxed some other structures of this formula and put them higher, and DFT didn't calculate them, so one may still be lower."]}, "run_times": {"this_property": ["r²SCAN DFPT Raman tensors and χ⁽²⁾ with their ground state (9 atoms, 36 k-points, 45-point k-mesh for the density and further k-points of its own for the field's response): 15 s on 16 vCPUs (AMD EPYC)."]}}